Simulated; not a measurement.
{"material": "amorphous SiO₂/largely crystalline HfO₂ with an oxide layer of Y, at 10.9×10¹⁴ cations/cm²", "family": "thinner and thicker dipole layers between amorphous silica and largely crystalline hafnia", "design": {"dopant": "Y", "codopant": null, "share": 50, "cations": 12}, "added_cations_1e14_per_cm2": {"Y": 10.88}, "method": "Learned potentials made this structure. NEP89 quenched the two films, and PET-MAD relaxed them, and then, with every mass set to 25 u, melted the middle of the stack at 5000 K, held it at 3200 K for 4.5 ps, cooled it to 1400 K in 9 ps and then to 100 K, and relaxed it. r²SCAN at 500 eV (PAW, Γ point, dipole correction) then relaxed it for up to 12 steps, towards 0.12 eV/Å. Atoms tagged 0 stayed where the potentials put them, and those tagged 2 moved as one body. The undoped stacks' and crystalline oxides' values were calculated beforehand in the DFT code, with the same PAW files. A threshold shift is the vacuum step of a blank, which is the same stack with a layer of HfO₂, less this stack's. The blank's layer has as many cations as this one. What HSE06 adds to the blank is taken from a blank with eight. No cell was tested for whether bonds still join the silica to the hafnia.", "check_against_measurements": "At this dose the method failed its check. With La, Al and Y, mean shifts from the blank were 0.37 V off, where predicting no shift gives 0.29, though the three came out in the measured order. From the stack with no layer, which wasn't the check's zero, they were 0.20 V off. The measured values were interpolated or scaled from other doses, and the other elements and quantities are unchecked at this one. Measured with Y alone, in other stacks: −0.14 V for 0.1 nm of its oxide, and −0.22 V for 0.7 nm (Zheng et al., IEEE Transactions on Electron Devices, 2022).", "limits": "There is no silicon channel, gate metal or fixed charge, and the layer was put at the interface by hand. The potentials have no explicit long-range electrostatics. PET-MAD's energies favour large dipoles more than r²SCAN's do, so it probably exaggerates differences between layers. The slab's free faces can set its gap. The melt's height is fixed by an assumed volume for each oxide, which the added thickness mostly repeats.", "note": "This is one small glass. Its step scatters from glass to glass by 0.6 to 1.2 V, depending on the layer, so only the mean of many is a prediction. A state's shares are as the DFT code divides it among the atoms, and another division would give other shares.", "zero_of_the_shifts": "The blank only adds HfO₂ to HfO₂, which should shift nothing, yet its vacuum step lies 0.41 ± 0.05 V from that of the stack with no layer, for an unknown cause. So the zero of these shifts is unsure by about that much, and those from the blank were mostly more negative than the measured ones.", "threshold_shift_of_all_cells_V": {"mean": -0.667, "standard_error": 0.079, "cells": 128, "mean_from_the_stack_with_no_layer": -0.257}, "r2SCAN": {"vacuum_step_hafnia_less_silica_eV": -0.174, "slab_gap_eV": 3.781, "highest_filled_state_shares": {"Si": 0.0, "O": 0.94, "Hf": 0.03, "Y": 0.03}, "lowest_empty_state_shares": {"Si": 0.4, "O": 0.58, "Hf": 0.0, "Y": 0.02}, "threshold_shift_V": -1.089, "largest_force_left_eV_per_angstrom": 0.097, "dopants": {"Y": {"effective_coordination_number": 5.6, "oxygen_bond_angstrom": 2.282, "share_of_its_oxygens_on_Si": 0.46, "share_of_its_oxygens_on_Hf": 0.44}}, "Si_O_Si_bridges": 39, "oxygens_on_one_Si": 17, "O_O_bonds": 0}, "structure_from_the_learned_potentials": {"cell_angstrom": [10.5, 10.5, 31.0], "elements": "Si Si O O Si O Si O Si Si O O O O O O Si O O Si O O Si O O O O O Si O O O O Si O O Si Si O O Si O Si Si O O Si Si O O O O O O Si O O O O O O O Si O O Si O Si Si O O Si O O O Hf Hf O Hf Hf O Hf Hf O O O O O O Hf O O O O O O O O O Hf Hf O O O Hf Hf O O O Hf O O O O Hf O Hf O O Hf Hf O Hf Hf Hf Hf O O O O O Hf O Hf O O O O O Hf O O O Hf Y Y Y O O Y Y O Y Y O O Y O O Y Y O O O O Y O O O Y O O O O", "tags": "101011110001111000100001101100000001100111100011101010011100011000010001112212221112122122111221222121121112122221211122121121211122221121211122111111111111111111111111111111", "positions_angstrom": [[0.986, 3.791, 12.26], [3.743, 7.962, 6.495], [9.967, 9.299, 10.852], [6.683, 7.696, 8.39], [9.872, 6.216, 12.257], [1.265, 7.768, 9.874], [6.19, 7.468, 14.855], [2.733, 5.635, 9.589], [7.82, 4.75, 7.548], [2.595, 2.684, 7.824], [5.491, 1.182, 6.661], [6.872, 3.215, 14.957], [4.159, 5.661, 12.491], [4.604, 9.782, 17.255], [4.822, 0.472, 11.319], [7.615, 5.301, 9.066], [2.109, 6.927, 8.804], [10.08, 1.79, 8.66], [6.059, 6.72, 10.805], [6.416, 6.373, 9.274], [4.412, 10.348, 8.623], [3.906, 3.559, 8.143], [4.159, 0.345, 7.087], [5.328, 6.475, 15.806], [6.023, 0.65, 19.929], [9.396, 4.462, 7.384], [5.044, 3.133, 13.06], [4.34, 3.294, 15.656], [6.806, 7.455, 6.778], [1.114, 6.364, 7.672], [6.284, 1.548, 9.158], [2.072, 2.208, 9.26], [2.573, 7.153, 5.642], [4.028, 4.717, 9.264], [5.128, 5.672, 8.611], [8.881, 5.222, 12.978], [10.121, 8.015, 9.928], [6.64, 1.864, 7.592], [7.368, 5.939, 6.522], [2.594, 3.514, 12.31], [0.673, 6.184, 16.735], [0.886, 5.445, 12.18], [0.381, 10.14, 11.955], [9.496, 8.738, 6.85], [3.752, 9.564, 6.195], [1.523, 3.654, 7.151], [5.394, 2.614, 14.589], [0.6, 2.04, 9.927], [4.544, 3.957, 10.593], [0.493, 5.216, 5.455], [10.379, 7.497, 13.111], [6.892, 3.44, 7.315], [0.293, 3.356, 10.836], [9.544, 8.254, 8.411], [1.056, 6.641, 6.08], [9.499, 6.73, 10.723], [9.983, 10.425, 13.231], [0.76, 0.906, 11.016], [3.296, 7.754, 8.059], [2.926, 1.389, 6.933], [8.011, 1.134, 7.195], [1.827, 9.506, 12.399], [4.106, 4.041, 12.153], [10.473, 7.84, 5.897], [5.292, 7.533, 6.162], [9.605, 1.288, 7.166], [10.063, 10.273, 6.785], [5.14, 0.628, 9.837], [0.107, 3.94, 6.447], [7.954, 8.522, 6.308], [10.096, 2.412, 6.058], [5.241, 6.919, 12.191], [0.555, 2.416, 21.864], [6.678, 6.054, 18.168], [1.845, 4.187, 23.728], [8.565, 0.686, 25.11], [7.021, 2.474, 20.096], [4.563, 7.691, 23.535], [3.318, 0.688, 25.12], [5.979, 2.437, 24.01], [5.63, 7.709, 19.976], [1.839, 9.469, 20.056], [3.043, 0.515, 17.392], [9.816, 4.19, 23.524], [8.831, 10.365, 16.102], [9.814, 0.688, 23.528], [4.614, 2.441, 25.486], [5.619, 4.126, 19.953], [4.564, 0.691, 23.532], [0.732, 5.938, 24.01], [3.225, 2.366, 21.536], [0.622, 0.701, 19.851], [7.486, 9.147, 18.154], [9.813, 7.689, 23.525], [1.844, 7.69, 23.73], [5.72, 9.442, 21.882], [9.862, 2.44, 25.484], [7.422, 9.439, 25.534], [7.422, 5.934, 25.539], [6.917, 9.275, 20.058], [5.979, 9.438, 24.012], [3.189, 9.518, 21.61], [2.938, 4.178, 19.759], [2.171, 2.438, 25.545], [9.75, 7.869, 21.373], [9.684, 0.801, 21.31], [3.14, 5.99, 21.551], [2.172, 9.438, 25.544], [0.51, 9.503, 21.86], [3.316, 7.688, 25.122], [7.094, 0.688, 23.718], [4.564, 4.195, 23.534], [1.844, 0.688, 23.732], [3.02, 7.847, 19.663], [0.731, 2.437, 24.013], [5.73, 2.401, 21.859], [6.714, 5.888, 20.113], [5.702, 5.929, 21.906], [9.863, 9.434, 25.484], [8.568, 7.684, 25.111], [9.766, 4.011, 21.437], [7.421, 2.435, 25.533], [4.482, 0.686, 21.379], [4.213, 7.715, 21.415], [0.73, 9.437, 24.013], [1.939, 2.442, 19.935], [7.094, 4.188, 23.72], [3.239, 0.658, 19.594], [8.732, 1.337, 19.41], [8.513, 9.613, 21.256], [7.091, 7.686, 23.726], [3.316, 4.188, 25.121], [9.863, 5.935, 25.481], [8.567, 4.185, 25.109], [0.108, 5.938, 21.694], [10.114, 2.498, 16.551], [4.614, 5.938, 25.496], [0.406, 8.0, 19.794], [2.171, 5.938, 25.541], [4.21, 4.207, 21.403], [10.295, 5.83, 18.108], [8.451, 2.405, 21.666], [4.616, 9.44, 25.49], [5.977, 5.935, 24.017], [3.682, 7.819, 16.617], [6.628, 10.161, 16.292], [2.173, 7.385, 12.865], [5.391, 8.886, 14.853], [0.687, 4.958, 15.676], [9.613, 8.904, 14.682], [8.448, 7.167, 17.526], [1.608, 9.783, 17.839], [1.7, 6.028, 19.67], [6.137, 4.435, 16.776], [0.318, 3.752, 19.723], [7.629, 7.94, 15.473], [1.748, 2.93, 15.662], [2.088, 2.284, 17.815], [4.245, 8.166, 12.271], [9.034, 3.906, 14.694], [3.793, 10.069, 13.731], [6.369, 6.897, 13.349], [5.416, 0.994, 14.675], [8.216, 7.299, 20.186], [8.239, 4.464, 20.176], [9.218, 3.83, 18.066], [10.388, 7.522, 16.227], [8.308, 5.041, 16.402], [2.603, 0.839, 15.439], [10.029, 0.603, 17.712], [2.172, 6.397, 17.351], [0.439, 3.153, 13.627], [2.743, 8.234, 14.736], [7.119, 2.97, 18.092]]}, "structure_after_r2SCAN": {"cell_angstrom": [10.5, 10.5, 31.0], "elements": "Si Si O O Si O Si O Si Si O O O O O O Si O O Si O O Si O O O O O Si O O O O Si O O Si Si O O Si O Si Si O O Si Si O O O O O O Si O O O O O O O Si O O Si O Si Si O O Si O O O Hf Hf O Hf Hf O Hf Hf O O O O O O Hf O O O O O O O O O Hf Hf O O O Hf Hf O O O Hf O O O O Hf O Hf O O Hf Hf O Hf Hf Hf Hf O O O O O Hf O Hf O O O O O Hf O O O Hf Y Y Y O O Y Y O Y Y O O Y O O Y Y O O O O Y O O O Y O O O O", "tags": "101011110001111000100001101100000001100111100011101010011100011000010001112212221112122122111221222121121112122221211122121121211122221121211122111111111111111111111111111111", "positions_angstrom": [[0.855, 3.976, 12.102], [3.743, 7.962, 6.495], [10.045, 9.49, 10.7], [6.683, 7.696, 8.39], [9.787, 6.394, 12.174], [1.277, 7.801, 9.854], [6.05, 7.749, 14.744], [2.726, 5.627, 9.57], [7.82, 4.75, 7.548], [2.595, 2.684, 7.824], [5.491, 1.182, 6.661], [6.68, 3.501, 14.778], [4.104, 5.71, 12.466], [4.53, 10.107, 17.069], [4.775, 0.512, 11.316], [7.615, 5.301, 9.066], [2.109, 6.927, 8.804], [10.08, 1.79, 8.66], [6.013, 6.748, 10.784], [6.416, 6.373, 9.274], [4.412, 10.348, 8.623], [3.906, 3.559, 8.143], [4.159, 0.345, 7.087], [5.13, 6.848, 15.722], [5.923, 0.962, 19.638], [9.396, 4.462, 7.384], [4.837, 3.118, 12.975], [4.166, 3.57, 15.54], [6.806, 7.455, 6.778], [1.114, 6.364, 7.672], [6.284, 1.548, 9.158], [2.072, 2.208, 9.26], [2.573, 7.153, 5.642], [4.028, 4.717, 9.264], [5.128, 5.672, 8.611], [8.733, 5.413, 12.796], [10.155, 8.127, 9.9], [6.64, 1.864, 7.592], [7.368, 5.939, 6.522], [2.452, 3.668, 12.221], [0.577, 6.441, 16.449], [0.786, 5.622, 12.074], [0.347, 10.299, 11.9], [9.496, 8.738, 6.85], [3.752, 9.564, 6.195], [1.523, 3.654, 7.151], [5.225, 2.825, 14.534], [0.584, 2.146, 9.9], [4.524, 3.962, 10.583], [0.493, 5.216, 5.455], [10.286, 7.679, 13.016], [6.892, 3.44, 7.315], [0.245, 3.55, 10.639], [9.544, 8.254, 8.411], [1.056, 6.641, 6.08], [9.414, 6.913, 10.66], [9.832, 10.592, 13.078], [0.75, 1.14, 11.098], [3.296, 7.754, 8.059], [2.926, 1.389, 6.933], [8.011, 1.134, 7.195], [1.754, 9.637, 12.383], [3.986, 4.118, 12.098], [10.473, 7.84, 5.897], [5.292, 7.533, 6.162], [9.605, 1.288, 7.166], [10.063, 10.273, 6.785], [5.133, 0.637, 9.84], [0.107, 3.94, 6.447], [7.954, 8.522, 6.308], [10.096, 2.412, 6.058], [5.142, 6.991, 12.135], [0.406, 2.728, 21.525], [6.635, 6.38, 17.902], [1.673, 4.516, 23.395], [8.393, 1.015, 24.776], [6.877, 2.798, 19.789], [4.392, 8.021, 23.201], [3.146, 1.017, 24.786], [5.807, 2.767, 23.676], [5.468, 8.007, 19.634], [1.71, 9.761, 19.696], [2.992, 0.874, 17.087], [9.644, 4.519, 23.19], [8.762, 10.634, 15.904], [9.643, 1.018, 23.194], [4.442, 2.77, 25.152], [5.468, 4.461, 19.625], [4.392, 1.021, 23.198], [0.56, 6.267, 23.676], [3.064, 2.675, 21.245], [0.502, 0.975, 19.522], [7.424, 9.451, 17.942], [9.641, 8.018, 23.191], [1.672, 8.019, 23.396], [5.556, 9.748, 21.559], [9.69, 2.77, 25.15], [7.25, 9.768, 25.2], [7.25, 6.263, 25.205], [6.768, 9.565, 19.791], [5.807, 9.767, 23.678], [3.046, 9.82, 21.24], [2.804, 4.446, 19.42], [2.0, 2.767, 25.212], [9.628, 8.204, 21.055], [9.549, 1.131, 20.974], [2.971, 6.3, 21.195], [2.001, 9.768, 25.211], [0.379, 9.82, 21.524], [3.145, 8.017, 24.788], [6.922, 1.017, 23.385], [4.392, 4.525, 23.201], [1.672, 1.017, 23.398], [2.895, 8.139, 19.256], [0.559, 2.767, 23.68], [5.564, 2.746, 21.521], [6.565, 6.201, 19.827], [5.518, 6.263, 21.588], [9.691, 9.763, 25.151], [8.396, 8.014, 24.777], [9.611, 4.333, 21.12], [7.249, 2.765, 25.199], [4.334, 1.009, 21.048], [4.058, 8.012, 21.078], [0.558, 9.766, 23.679], [1.774, 2.745, 19.65], [6.922, 4.517, 23.386], [3.127, 1.02, 19.275], [8.691, 1.803, 19.051], [8.391, 9.957, 20.924], [6.919, 8.015, 23.392], [3.145, 4.517, 24.787], [9.691, 6.264, 25.148], [8.395, 4.514, 24.775], [-0.04, 6.264, 21.369], [9.944, 2.858, 16.204], [4.442, 6.268, 25.162], [0.245, 8.313, 19.434], [1.999, 6.268, 25.207], [4.056, 4.509, 21.074], [10.178, 6.055, 17.792], [8.298, 2.71, 21.36], [4.444, 9.77, 25.157], [5.805, 6.265, 23.684], [3.526, 8.13, 16.723], [6.554, 10.436, 16.108], [2.095, 7.532, 12.973], [5.407, 9.217, 14.573], [0.665, 5.316, 15.297], [9.418, 9.107, 14.511], [8.409, 7.486, 17.362], [1.614, 10.066, 17.513], [1.518, 6.275, 19.377], [5.993, 4.792, 16.545], [0.19, 4.103, 19.433], [7.505, 8.172, 15.368], [1.594, 3.238, 15.36], [1.782, 2.507, 17.51], [4.107, 8.204, 12.158], [8.827, 4.083, 14.485], [3.707, 10.289, 13.619], [6.258, 7.035, 13.303], [5.293, 1.234, 14.716], [8.057, 7.609, 19.954], [8.087, 4.785, 19.888], [9.043, 4.096, 17.801], [10.327, 7.82, 16.016], [8.186, 5.307, 16.14], [2.501, 1.16, 15.145], [10.04, 0.98, 17.378], [2.045, 6.597, 17.136], [0.237, 3.319, 13.42], [2.736, 8.512, 14.731], [6.935, 3.279, 17.803]]}, "run_times": ["melt and quench of 2 cells with the learned potential PET-MAD, 64 runs (174 atoms): 2,222 to 5,512 s each on 4 vCPUs (AMD EPYC, Intel Xeon).", "r²SCAN relaxation, 128 runs (174 atoms): 111 to 937 s each on 16 vCPUs (AMD EPYC, Intel Xeon).", "HSE06 single point, 4 runs (174 atoms): 446 to 554 s each on 16 vCPUs (AMD EPYC)."]}